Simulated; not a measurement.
{"formula": "C4H14Br4N2Pb", "space_group": "P-1", "property": "refractive index and optical absorption", "method": {"name": "r²SCAN with spin–orbit coupling, by independent particles, with the shift that would give HSE06's gap without the coupling, and without excitons, local fields or phonons", "program": "dft", "known_error": "In our tests it missed 15 measured gaps of compounds of Tl, Pb or Bi by 0.4 eV on average, mostly too low, and eight refractive indices were 4% too high."}, "notes": ["Each transition is smeared by 0.1 eV, which limits how well an onset is placed.", "Local fields would lower the index and the absorption most for light polarised perpendicular to its layers. In our tests on four layered semiconductors, that index less the one within the layers was 0.2 to 0.6 too high, so a large birefringence may be half the real one, and a small one many times too small or of the wrong sign.", "If this is a halide perovskite, its gap with the coupling is far too narrow: in our tests by 0.5 eV with germanium, and in static cubic cells by 1.1 to 2.1 with tin and 1.5 with lead.", "The remaining notes are on the crystal's structure and ground state.", "Without spin–orbit coupling, the gap in r²SCAN+rVV10 of a halide of Tl or Pb is typically about 10% too narrow.", "With spin–orbit coupling a gap in r²SCAN+rVV10 is usually too narrow, so it needn't be nearer the real one than the gap without."], "values": {"refractive_index_at_long_wavelengths": 1.89, "electronic_permittivity": 3.56, "refractive_index_at_589_nm": 2.0, "refractive_index_at_589_nm_by_polarisation": {"nearly perpendicular to the ab plane": 1.95, "at 30° from a": 2.02, "at 30° from b": 2.03}, "birefringence_at_long_wavelengths": 0.04, "birefringence_at_589_nm": 0.087, "abbe_number": null, "onset_of_direct_absorption_at_1_per_μm_eV": 2.44, "onset_above_band_gap_eV": 0.0, "onset_of_direct_absorption_at_10_per_μm_eV": 3.43, "direct_absorption_at_589_nm_per_μm": 0, "efficiency_of_an_ideal_solar_cell_0.5_μm_thick_by_direct_absorption_percent": 12.4}, "structure": {"cell": {"a": 7.983, "b": 8.365, "c": 10.508, "alpha": 78.48, "beta": 70.29, "gamma": 89.08}, "sites": [["N", "2i", 0.0865, 0.4929, 0.7442], ["N", "2i", 0.3509, 0.9966, 0.2641], ["H", "2i", 0.0285, 0.4693, 0.2754], ["H", "2i", 0.0743, 0.3673, 0.7712], ["H", "2i", 0.0918, 0.5397, 0.8263], ["H", "2i", 0.1325, 0.734, 0.5108], ["H", "2i", 0.2127, 0.8001, 0.6296], ["H", "2i", 0.2217, 0.947, 0.2948], ["H", "2i", 0.2583, 0.4647, 0.551], ["H", "2i", 0.3443, 0.1209, 0.2342], ["H", "2i", 0.3631, 0.5318, 0.6574], ["H", "2i", 0.3624, 0.034, 0.4509], ["H", "2i", 0.4268, 0.9515, 0.1797], ["H", "2i", 0.4495, 0.7097, 0.3589], ["H", "2i", 0.4291, -0.0092, 0.6744], ["H", "2i", 0.4734, 0.2394, 0.5163], ["Pb", "1a", 0, 0, 0], ["Pb", "1e", 0.5, 0.5, 0], ["C", "2i", 0.2419, 0.7231, 0.5525], ["C", "2i", 0.2495, 0.5471, 0.6211], ["C", "2i", 0.4202, 0.7817, 0.4395], ["C", "2i", 0.4324, 0.9623, 0.3748], ["Br", "2i", 0.0635, 0.1137, 0.6966], ["Br", "2i", 0.2138, 0.7077, 0.9406], ["Br", "2i", 0.2925, 0.3885, 0.3002], ["Br", "2i", 0.3343, 0.206, 0.9478]], "relaxed_in": "r²SCAN+rVV10", "starting_structure": "a measured one from the Crystallography Open Database"}, "ground_state": {"method": "r²SCAN+rVV10", "program": "dft", "energy_above_hull_meV_per_atom": 49, "magnetic_order": "none"}, "notes_on_the_results": {"notes": ["Every transition is moved up by 0.34 eV, which without the coupling would make the least direct gap 3.25 eV, as in HSE06. The coupling narrows r²SCAN's least direct gap by 0.81 eV, to 2.10 eV, which the shift makes 2.44 eV. It narrows r²SCAN's band gap by 0.81 eV, and the same change turns the 3.25 eV in HSE06 into 2.44 eV.", "Some polarisation reaches 1 per μm at 2.44 eV, and at 2.75 eV all of them do, a spread of 0.31 eV. The first polarisation lies at 16° from a and the last nearly perpendicular to the ab plane, 89° apart.", "Up to 9 eV, the mean ε₂, smoothed by 0.1 eV, has peaks of 0.88 at 3.0 eV, 1.7 at 3.6 eV, 2.8 at 4.5 eV and 2.3 at 6.2 eV.", "The mean index rises by 0.1109 from 656 to 486 nm, for an Abbe number of 9.0, which doesn't count, since the crystal absorbs at or near those wavelengths.", "Sunlight (AM1.5G) offers 6.9 mA/cm² above the band gap of 2.44 eV, of which a film 500 nm thick on a mirror, with no reflection at its front, absorbs 6.3. With only the radiative loss of a perfect absorber with that gap, a film's efficiency would be 12.4%.", "Without the coupling, by the same functional and shift, absorption would reach 1 per μm at 3.25 eV, which is at its band gap of 3.25 eV; the spread between polarisations would be 0.78 eV; the index at 589 nm would be 1.94; the Abbe number would be 15.7; a film's efficiency would be 2.3%."]}, "run_times": {"this_property": ["r²SCAN single point, 2 runs (50 atoms): 10 s (18 k-points) and 30 s (72 k-points) on 16 vCPUs (AMD EPYC).", "r²SCAN single point with band energies, 2 runs (50 atoms, 18 k-points): 10 s (bands at 7 k-points) and 23 s (bands at 76 k-points) on 16 vCPUs (AMD EPYC).", "HSE06 single point with band energies (50 atoms, 18 k-points, bands at 2 k-points): 55 s on 32 vCPUs (AMD EPYC).", "r²SCAN+SOC single point with band energies (50 atoms, 18 k-points, with a search for the band edges over many further k-points): 34 s on 16 vCPUs (AMD EPYC).", "r²SCAN+SOC single point with independent-particle optics (50 atoms, 18 k-points, 144-point k-mesh for the optics, 284 empty bands): 52 min on 16 vCPUs (AMD EPYC).", "r²SCAN single point with independent-particle optics, 2 runs (50 atoms, 142 empty bands): 3.0 min (18 k-points, 144-point k-mesh for the optics) and 15 min (32 k-points, k·p interpolation between the k-points) on 16 vCPUs (AMD EPYC).", "Together these used 20 vCPU-hours."]}}